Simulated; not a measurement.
{"formula": "Mg2SnSiAs4", "space_group": "I-4", "property": "surface energy and band edges", "of": {"face": "(1 0 1)", "terminations": ["Mg, with As at 0.80 Å and Sn at 1.32 Å beneath it as cut", "As, with Mg at 0.51 Å beneath it as cut"]}, "method": {"name": "r²SCAN+rVV10 on a slab, with HSE06 for the band edges that are marked so", "program": "dft", "known_error": "We haven't tested such a face's values against measurement."}, "notes": ["The surface stress is rough: in our test on one face of a metal, it went from 0.8 to 1.9 N/m with the mesh and the thickness.", "The cut breaks 7.9 Mg–As (2.59 to 2.63 Å) and 2.6 Sn–As (2.61 Å) bonds per nm², for the two new faces together.", "The slab's two sides differ, so its energy and stress are their means, and any pair of numbers is in the order of the terminations.", "The slab is bare and stoichiometric. A learned potential (PET-OMat) chose its cut and starting positions, from which r²SCAN+rVV10 relaxed it, with its middle held. A reconstruction may have been missed.", "The values leave out spin–orbit coupling.", "The remaining notes are on the crystal's structure and ground state.", "The gap in r²SCAN+rVV10 is typically 20 to 30% too narrow, by our tests."], "caution": "Some of these results are doubtful; see the notes after them.", "structure": {"cell": {"a": 5.979, "c": 11.294}, "sites": [["Mg", "2a", 0, 0, 0], ["Mg", "2c", 0, 0.5, 0.25], ["Sn", "2b", 0, 0, 0.5], ["Si", "2d", 0, 0.5, 0.75], ["As", "8g", 0.2297, 0.268, 0.8665]], "relaxed_in": "r²SCAN+rVV10", "starting_structure": "a calculated one from the Open Quantum Materials Database", "slab": {"atoms": 32, "thickness_A": 21.1, "surface_cell": {"a": 5.98, "b": 7.05, "gamma": 115.1}}}, "values": {"mean_surface_energy_J_per_m2": 1.03, "ionisation_energy_eV": null, "electron_affinity_eV": null, "mean_tensile_surface_stress_averaged_over_directions_N_per_m": 1.8, "outer_atoms_move_out_from_slab_middle_A": [{"Mg": -0.86}, {"As": -0.14}]}, "ground_state": {"method": "r²SCAN+rVV10", "program": "dft", "energy_above_hull_meV_per_atom": 3, "magnetic_order": "none"}, "notes_on_the_results": {"notes": ["Once relaxed, the slab seems to have an electric field inside, which tilts its levels from one face to the other. So its levels are unreliable, and aren't given as values.", "Relaxing moves Mg atoms by up to 1.1 Å, so the values are of a face that has rearranged, and may no longer end as it was cut.", "The slab has no gap, because its faces have states of their own or charge passes between them. Moments or a larger reconstruction could open a gap and lower the energy.", "Another cut of this face gives 1.02 J/m², as the mean of its two sides."]}, "run_times": {"this_property": ["The learned potential PET-OMat, first guess at the structure, which DFT may not use (8 atoms): 11 s on 4 vCPUs (AMD EPYC).", "The learned potential PET-OMat, screening and relaxations of candidate slabs, 4 runs (at most 128 atoms): from 50 s (1 face) to 6.7 min (14 faces) on 16 vCPUs, summing to 10 min.", "r²SCAN+rVV10 single point, 31 runs: from 9 s (16 atoms, 40 k-points) to 5.0 min (64 atoms, 50 k-points, cell with vacuum) on 16 vCPUs (AMD EPYC), summing to 39 min.", "r²SCAN+rVV10 single point, 6 runs: from 9 s (8 atoms, 54 k-points) to 34 s (16 atoms, 40 k-points) on 4 vCPUs (AMD EPYC), summing to 2.0 min.", "r²SCAN+rVV10 relaxation in a fixed cell, 12 runs (cell with vacuum): from 26 s (24 atoms, 9 k-points, 7 steps) to 3.9 min (64 atoms, 21 k-points, 9 steps) on 16 vCPUs (AMD EPYC), summing to 22 min.", "r²SCAN+rVV10 single point with band energies, 3 runs (cell with vacuum): from 50 s (40 atoms, 9 k-points, bands at 20 k-points) to 3.4 min (64 atoms, 15 k-points, bands at 22 k-points) on 16 vCPUs (AMD EPYC), summing to 7.4 min.", "r²SCAN+rVV10 single point with band energies, 2 runs (8 atoms, bands at 1 k-point): 10 s (32 k-points) and 12 s (4×4×4 k-mesh) on 4 vCPUs (AMD EPYC).", "HSE06 single point with band energies (8 atoms, 4×4×4 k-mesh, bands at 3 k-points): 29 s on 16 vCPUs (AMD EPYC).", "HSE06 single point, 4 runs (cell with vacuum): from 5.9 min (24 atoms, 4 k-points) to 51 min (48 atoms, 6 k-points) on 16 vCPUs (AMD EPYC), summing to 99 min.", "HSE06 single point (48 atoms, 8 k-points, cell with vacuum): 56 min on 32 vCPUs (AMD EPYC).", "Together these used 77 vCPU-hours.", "These runs were for 6 cuts of its faces together."]}}